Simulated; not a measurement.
{"formula": "La2IrPd", "space_group": "Amm2", "property": "Mössbauer parameters", "of": {"nucleus": "193Ir"}, "method": {"name": "r²SCAN", "program": "dft", "known_error": "These runs use's own PAW data, which differ from the ground state's."}, "notes": ["Spin–orbit coupling is left out, which can move the gradients at and beside Ir. In our tests it moved some heavy elements' by next to nothing, and Bi's in Bi₂Se₃ by over half."], "caution": "The crystal's structure or ground state is in some doubt; see the notes after the results.", "structure": {"cell": {"a": 4.445, "b": 3.998, "c": 11.072}, "sites": [["La", "2a", 0, 0, 0], ["La", "2b", 0.5, 0, 0.2742], ["Ir", "2a", 0, 0, 0.7327], ["Pd", "2b", 0.5, 0, 0.5542]], "relaxed_in": "r²SCAN", "starting_structure": "a calculated one from the Open Quantum Materials Database"}, "values": {"sites": {"Ir": {"isomer_shift_mm_per_s": 2.44, "quadrupole_splitting_mm_per_s": 1.44, "Vzz_1e21_V_per_m2": 8.95, "asymmetry": 0.53, "Vzz_axis": "along b"}}}, "ground_state": {"method": "r²SCAN", "program": "dft", "energy_above_hull_meV_per_atom": 23, "magnetic_order": "none"}, "notes_on_the_results": {"notes": ["The parameters are for atoms at rest. Velocities are for the γ ray of 73 keV. The splitting has the sign of eQVzz, for the ground level's tabulated quadrupole moment Q of +751 mb (Stone, IAEA, INDC(NDS)-0833, 2021).", "By Löwdin's projections in the DFT code, Ir's d orbitals hold 8.18 electrons, and dxy + dx²−y² − (dxz + dyz)/2 − dz² is −0.05, with z along the axis of Vzz. These counts move charge from anions to cations, so they compare only between sites with like neighbours, and to about 0.03 electron. A positive imbalance makes Vzz more positive, but uneven p orbitals, which aren't counted, often outweigh it.", "The isomer shift is against Ir metal, from the density at the nucleus by a straight line that is fitted to the measured shifts of 7 sites. So few sites make the known error itself unsure, and five of them are complex ions, which we calculated in salts of our own choice.", "The remaining notes are on the crystal's structure and ground state.", "The crystal lies 23 meV per atom above another structure of this formula, one from OQMD in space group P2_1/m."]}, "run_times": {"this_property": ["r²SCAN single point with electric field gradients (4 atoms, 10,200 k-points): 79 s on 16 vCPUs (Intel Xeon).", "r²SCAN single point with electric field gradients on a coarser k-mesh as a check (4 atoms, 3,900 k-points): 69 s on 4 vCPUs (Intel Xeon).", "r²SCAN single point (4 atoms, 2,112 k-points): 69 s on 4 vCPUs (AMD EPYC).", "Together these used 30 vCPU-minutes."]}}